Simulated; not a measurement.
{"formula": "Sr3Au2Al3", "space_group": "Cmcm", "property": "Mössbauer parameters", "of": {"nucleus": "197Au"}, "method": {"name": "r²SCAN", "program": "dft", "known_error": "Those of linear gold(I) were 11 to 38% too small, and those of square-planar gold(III) up to 1.9 mm/s off, most of all where the measured one is near zero."}, "notes": ["Spin–orbit coupling is left out, which can move the gradients at and beside Au. In our tests it moved some heavy elements' by next to nothing, and Bi's in Bi₂Se₃ by over half.", "The line was fitted to shifts from −1.47 to +2.45 mm/s, so one outside that range may be further off."], "values": {"sites": {"Au": {"isomer_shift_mm_per_s": null, "quadrupole_splitting_mm_per_s": 2.03, "Vzz_1e21_V_per_m2": 18.8, "asymmetry": 0.32, "Vzz_axis": "at 60° to its shortest bond (to Al)"}}}, "structure": {"cell": {"a": 4.463, "b": 11.648, "c": 16.485}, "sites": [["Sr", "4c", 0, 0.151, 0.25], ["Sr", "8f", 0, 0.452, 0.1076], ["Au", "8f", 0, 0.2622, 0.612], ["Al", "4c", 0, 0.8512, 0.25], ["Al", "8f", 0, 0.1807, 0.0352]], "relaxed_in": "r²SCAN", "starting_structure": "a calculated one from the Alexandria database"}, "ground_state": {"method": "r²SCAN", "program": "dft", "energy_above_hull_meV_per_atom": 39, "magnetic_order": "none"}, "notes_on_the_results": {"notes": ["The parameters are for atoms at rest. Velocities are for the γ ray of 77.3 keV. The splitting has the sign of eQVzz, for the ground level's tabulated quadrupole moment Q of +547 mb (Stone, IAEA, INDC(NDS)-0833, 2021).", "At Au the isomer shift comes out as +5.45 mm/s.", "By Löwdin's projections in the DFT code, Au's d orbitals hold 9.57 electrons, and dxy + dx²−y² − (dxz + dyz)/2 − dz² is −0.04, with z along the axis of Vzz. These counts move charge from anions to cations, so they compare only between sites with like neighbours, and to about 0.03 electron. A positive imbalance makes Vzz more positive, but uneven p orbitals, which aren't counted, often outweigh it.", "The isomer shift is against a source in Pt, from the density at the nucleus by a straight line that is fitted to the measured shifts of 12 sites. It misses those by nearly a fifth of their range, so the shift isn't given as a value."]}, "run_times": {"this_property": ["r²SCAN single point with electric field gradients (16 atoms, 480 k-points): 90 s on 4 vCPUs (Intel Xeon).", "r²SCAN single point with electric field gradients on a coarser k-mesh as a check (16 atoms, 216 k-points): 2.1 min on 4 vCPUs (Intel Xeon).", "r²SCAN single point (16 atoms, 216 k-points): 19 s on 16 vCPUs (AMD EPYC).", "Together these used 20 vCPU-minutes."]}}